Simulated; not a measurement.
{"formula": "Pd8AlGe2", "space_group": "Immm", "property": "orbital make-up of the electronic states", "method": {"name": "r²SCAN, with Löwdin's projections of the states", "program": "our DFT code", "known_error": "In our tests on 61 crystals, our DFT code and VASP agreed within 0.05 eV on a centre and 1 point on a share nine times in ten, but another choice of orbitals often changes a share by 10 to 60% of itself, and typically moves a centre by 0.1 eV, or by 0.3 for an early metal's d and 0.7 for a metal's p."}, "notes": ["Our DFT code projects the states on free atoms' orbitals, made orthogonal by Löwdin's method, and our own script averages over energy, so counts and shares are approximate.", "A shell's centre is the mean energy of the middle 80% of its filled states, over all its element's atoms, and its marks are the means around their 10% and 90% points. Its count includes its share of the bonds, so a formally empty shell has one too.", "Energies are from the Fermi level, and states are counted down to −12 eV, or −17 for Al 3p, Ge 4s and Ge 4p. A shell may have gaps between its marks, so its centre is a mean and needn't be a level. Weight in a distant band can pull a mark far out, and the centre too.", "Densities of states are of both spins, and are converged to about 5%, except beside narrow peaks and in dips. Those at the Fermi level are averaged over about 0.1 eV, so beside a steep edge they take in its tail.", "The rest of the states lies in shells that aren't named, such as most elements' outer s, or in no orbital, as between the atoms. Most metals' empty p shells aren't projected on, so their neighbours' counts and shares take in part of that weight."], "structure": {"cell": {"a": 3.989, "b": 7.039, "c": 11.748}, "sites": [["Pd", "4g", 0, 0.3074, 0], ["Pd", "4i", 0, 0, 0.1375], ["Pd", "8l", 0, 0.2237, 0.336], ["Al", "2b", 0, 0.5, 0.5], ["Ge", "4j", 0.5, 0, 0.3155]], "relaxed_in": "r²SCAN", "starting_structure": "a calculated one from the Alexandria database"}, "values": {"filled_shells": {"Pd 4d": {"electrons_per_atom": 9.3, "centre_eV": -3.06, "lower_mark_eV": -5.1, "upper_mark_eV": -1.2}, "Al 3p": {"electrons_per_atom": 1.9, "centre_eV": -3.98, "lower_mark_eV": -6.0, "upper_mark_eV": -1.1}, "Ge 4s": {"electrons_per_atom": 1.4, "centre_eV": -9.32, "lower_mark_eV": -10.6, "upper_mark_eV": -2.3}, "Ge 4p": {"electrons_per_atom": 2.7, "centre_eV": -4.23, "lower_mark_eV": -6.0, "upper_mark_eV": -0.9}}, "states_at_the_fermi_level_per_eV_per_atom": 0.29, "mean_states_per_eV_per_atom_in_ranges_from_the_fermi_level": {"−1.5 to 0 eV": 0.81, "−0.3 to 0 eV": 0.32, "0 to 0.3 eV": 0.28, "0 to 1.5 eV": 0.32}, "shares_at_the_fermi_level_percent": {"Pd 4d": 53, "Ge 4p": 20, "Al 3p": 8, "Ge 4s": 4, "the rest": 16}, "states_at_the_fermi_level_per_eV_per_atom_of_its_element": {"Pd 4d": 0.21, "Al 3p": 0.26, "Ge 4s": 0.061, "Ge 4p": 0.32}}, "ground_state": {"method": "r²SCAN", "program": "our DFT code", "energy_above_hull_meV_per_atom": 23, "magnetic_order": "none"}, "notes_on_the_results": {"notes": ["Within 1.5 eV of the Fermi level the density of states, per eV and atom and averaged over about 0.1 eV, is highest (1.60) at −1.45 eV. Within 1.5 eV of the Fermi level it is lowest (0.26) at +0.45 eV."]}, "run_times": {"this_property": ["Our DFT code, r²SCAN single point with density of states (11 atoms, 10×10×10 k-mesh, 17×17×17 k-mesh for the density of states): 50 s on 16 vCPUs (AMD EPYC)."]}}